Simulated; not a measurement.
{"formula": "Ag2Zr(SeO3)2F2", "space_group": "Cmce", "property": "point defect", "of": {"defect": "O on F's site", "site": ["F", "8f", 0, 0.0933, 0.1215]}, "method": {"name": "r²SCAN supercell at one k-point, searched from several starting structures in PBEsol, corrected for its size, and set against HSE06's band edges", "program": "VASP 6.6.1, with our DFT code for the band edges and the permittivity, and pydefect 0.10.1 for the correction"}, "notes": ["Charges from +1 to −1 were calculated, in a supercell of 104 atoms whose images lie 9.7 Å apart. There, at one mean-value k-point, away from Γ, VASP relaxed nine defect structures with PBEsol, and then, with r²SCAN, the best at each charge that the defect held. A relaxation stops, often at its first step in the second functional, once it is predicted to gain under 4 meV more in the first or 8 meV in the second, and that gain is counted. One that runs out of steps may have up to 50 meV left. The size correction (after Kumagai and Oba) uses a static permittivity of 8.8 to 10.7 by axis. Of two sites it is on the one that is lowest at a charge of −1, by 0.06 eV in PBEsol. Its other charges were started only there, and on another site its levels may differ.", "The remaining notes are on the crystal's structure and ground state.", "r²SCAN puts Cu's and Ag's filled d levels too high, so such a compound's gap is typically 0.8 to 1.5 eV too narrow, and can close."], "caution": "Some of these results are doubtful; see the notes after them.", "structure": {"cell": {"a": 7.404, "b": 31.432, "c": 6.29}, "sites": [["Ag", "8d", 0.2204, 0, 0], ["Ag", "8e", 0.25, 0.2328, 0.25], ["Zr", "8e", 0.25, 0.1193, 0.25], ["Se", "8f", 0, 0.0756, 0.6623], ["Se", "8f", 0, 0.182, 0.8721], ["O", "8f", 0, 0.0243, 0.7364], ["O", "8f", 0, 0.2353, 0.9161], ["O", "16g", 0.183, 0.0741, 0.491], ["O", "16g", 0.1823, 0.1685, 0.0259], ["F", "8f", 0, 0.0933, 0.1215], ["F", "8f", 0, 0.1453, 0.3869]], "relaxed_in": "r²SCAN", "starting_structure": "a measured one from the Crystallography Open Database"}, "values": {"host_band_gap_eV": 3.75, "stable_charges": [0, -1], "further_charges_may_be_stable": true, "transition_levels": [{"charges": "0/-1", "above_valence_band_eV": null, "below_conduction_band_eV": null}], "formation_energy_with_fermi_level_at_valence_band_top_eV": {"0": null, "-1": 2.51}, "formation_energy_with_fermi_level_in_mid_gap_eV": 0.63, "growth_for_these_energies": {"chemical_potentials_from_elements_at_0_K_eV": {"O": -1.06, "F": -2.78}, "in_equilibrium_with": ["solid ZrF₄ from the Materials Project", "solid Zr(SeO₃)₂ (structure by analogy)", "solid Ag₂Se from the Materials Project", "solid ZrO₂ from the Materials Project"]}, "opposite_growth": {"chemical_potentials_from_elements_at_0_K_eV": {"O": -1.06, "F": -2.64}, "in_equilibrium_with": ["solid ZrF₄ from the Materials Project", "solid Zr(SeO₃)₂ (structure by analogy)", "solid Ag₂Se from the Materials Project", "solid AgSe₂ (structure by analogy)"], "adds_to_formation_energy_eV": 0.13}}, "ground_state": {"method": "r²SCAN", "program": "our DFT code", "energy_above_hull_meV_per_atom": 0, "magnetic_order": "none"}, "notes_on_the_results": {"notes": ["Aligned by the mean electrostatic potential, HSE06's valence-band top lies 0.83 eV below r²SCAN's, and its conduction-band bottom 0.44 eV above r²SCAN's, whose gap is 2.48 eV with the supercell's settings. Unless it is said below, a deep level stays put while those edges move, so its depth changes by that edge's shift.", "The level (0/−1) isn't settled: at a charge of 0, the search for a trapped hole found only one that has at most a quarter of its orbital on any one atom, and whose depth this method can't give. Such a carrier can still be a small polaron that one atom shares with its neighbours. By r²SCAN or r²SCAN+rVV10, with the self-interaction taken out, most that we examined had over two thirds of their orbital on seven atoms. It isn't known whether the defect can turn positive.", "At a charge of −1, it has 2 Zr at 2.00 Å, 1 F at 2.40 Å and 2 O at 2.59 Å, where F had 2 Zr at 2.18 Å, 1 F at 2.34 Å and 2 O at 2.52 Å.", "By these energies the crystal can't form from F₂ and O₂ at 1000 K and 1 bar (−1.09 eV for F and −1.10 eV for O), so the growth that needs the least of those gases is taken, whether or not it is the best.", "These further numbers aren't settled. At a charge of 0 the search for a trapped hole found one that is bound by 0.61 eV, but only 17% of it lies on its leading atom. The distortion that traps the hole costs 0.36 eV, so that its light would peak at 2.78 eV.", "These numbers aren't settled, and are only for information. With the Fermi level at the valence-band top, the formation energy came out at 2.27 eV or less at a charge of 0. A bound isn't a run's energy, but that of the next charge with a weakly bound carrier added.", "With the Fermi level less than 1.25 eV below the conduction-band bottom its energy is below zero, so it would form until it had pushed the Fermi level back.", "Only the nearest neighbours are listed, so longer bonds may be left out. HSE06 often makes so wide a gap too narrow, by a few tenths of an eV or, in the widest, by over 2 eV, so levels may lie further from one edge or both than is given, and one just inside the true gap may be missed. The edges' error also passes into the formation energies of charged states, and of those with a shallow or localised carrier."], "on_the_method": {"known_error": "This sort of defect wasn't checked systematically, but donors' levels deeper than 0.1 eV were 0.4 eV from measured ones on average, and anion vacancies' 0.6 eV; formation energies were 0.5 eV off for Schottky and Frenkel pairs, nearly all in halides, and a like calculation of neutral oxygen vacancies was 0.8 eV off."}}, "run_times": {"this_property": ["Our DFT code, r²SCAN single point (52 atoms, 12 k-points): 22 s on 4 vCPUs (AMD EPYC).", "Our DFT code, HSE06 single point (52 atoms, 12 k-points): 2.9 min on 32 vCPUs (AMD EPYC).", "Our DFT code, r²SCAN single point with band energies (52 atoms, 32 k-points, bands at 4 k-points): 14 s on 16 vCPUs (AMD EPYC).", "Our DFT code, r²SCAN DFPT Γ-point phonons, permittivity and Born charges with their ground state (52 atoms, 32 k-points, further k-points of its own for the field's response): 7.3 min on 16 vCPUs (AMD EPYC).", "pydefect, finite-size charge corrections, 17 runs: 2 to 5 s each on 4 vCPUs (AMD EPYC), summing to 49 s.", "Its runs, timed or not, include those on the perfect crystal, and any on an element, but not those behind its hull of competing phases."]}}